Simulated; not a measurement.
{"fragment": "SiHCl2", "formula": "SiHCl2", "covered_by": "Si*, 18 in the cell, or 14.5 a nm²", "face": "tetragonal WSi₂(112)", "about": "Part of a network of reactions for the thermal atomic layer deposition of WSi2 on itself. The slab was cut from the crystal at rev-vdW-DF2's lattice (a = 3.226, c = 7.858 Å), and is 8.4 Å thick, with its lowest 57% of atoms held and Si outermost. In rev-vdW-DF2 it had the lowest surface energy of 19 endings of 9 low-index faces that aren't polar, each in its smallest cell, at chemical potentials midway between those of the film's equilibria with its two neighbouring solids. In rev-vdW-DF2's tests of this slab with Cl, CO and an adatom, a finer k-mesh than the energies' moved an energy of adsorption by up to 0.005 eV (0.3%), a wider cell (where the site was the same) by 0.04 eV (2.4%), and more held layers by 0.09 eV (5.5%), where the percentages are of those energies' mean size. Its outer atoms shift off their symmetric places, in patterns that lie within 0.02 eV a cell of one another. The film is taken to be this form of the crystal, though it may grow in another, or be amorphous.", "method": "Plane-wave PAW DFT in our DFT code. rev-vdW-DF2 made the structures and vibrations, from starts that learned potentials proposed, and r²SCAN+rVV10, optB88-vdW and RPBE are single points on those structures. optB88-vdW is close kin to rev-vdW-DF2, so their agreement shows little. RPBE has no dispersion, so it binds large fragments too weakly, to the slab and to each other. A star marks what is adsorbed. Energies are electronic, with no zero-point energy unless they say so. PET-MAD ran with D3 dispersion. The slab is W24Si60, with its lowest 48 atoms held, in a cell of 1.24 nm² by 27.5 Å, with a dipole correction. Its k-mesh is 2×2 shifted for structures and 3×3 for energies, which are extrapolated from a Gaussian smearing of 0.2 eV. Each energy had a search for lower electronic states. rev-vdW-DF2's also tested for a magnet, and the other methods have spin only where it found one. In a bond or a structure the slab's atoms are marked (s) and the layer's (l), and z is from the slab's highest atom under the layer alone. Atoms count as bonded within 1.22 times the sum of their covalent radii plus 0.1 Å, and hollows of different stacking aren't told apart. Wavenumbers are with the slab held still, so by the reduced mass the stretch of a bond to one of its atoms is too low, by up to about half where that atom is much the lighter. The layer is held still too, so the stretch of a heavy atom's bond to one of its light atoms can be several times too low. The layer serves as the surface. Its atoms stay near their places in the lowest arrangement found in which all touch the slab, and none of the slab's moves by over about 1.8 Å. Each energy is taken against that layer alone. Whatever the equation names is added to the whole layer. Whether such a layer would form, or last at a process's temperature, isn't tested here.", "the_layer_alone_in_rev-vdW-DF2": {"copies_by_their_bonds": {"Si to 1 Si": 7, "Si to 2 Si and 1 W": 6, "Si to 2 Si": 2, "Si to 1 Si and 1 W": 1, "Si to 3 Si and 1 W": 1, "Si to 3 Si": 1}, "contacts_of_bonding_length_between_copies": {"Si–Si": 27}, "it_rebuilds_the_face": "It moves atoms of the slab by up to about 1.4 Å."}, "known_errors": ["Against 9 binding energies of H, O and small molecules on Ru, Rh and Ir, derived from measurements, the mean absolute error was 0.33 eV (29% of the mean size) in rev-vdW-DF2, 0.49 (43%) in r²SCAN+rVV10, 0.33 (29%) in optB88-vdW and 0.29 (25%) in RPBE. In rev-vdW-DF2, all of them were too strong. RPBE's error is mostly that of NH₃ and two alkanes, which it binds too weakly or not at all. In rev-vdW-DF2, 7 differences between them of over 0.2 eV (0.61 on average) were 25% off, and 100% had the right sign. So rev-vdW-DF2 missed our pass mark (0.2 eV and 25%, with differences under 50% off and 85% right in sign). Trends between faces are barely tested. No measured case had a halogen, a precursor or a large ligand, or was on Mo or a compound.", "That check is of clean faces. Among spectators only two values were checked, water's binding among O on Ru and CO's barrier to burning among O on Rh (with 0.44 of a layer, against the measured 0.5), and the mean absolute error was 0.18 eV (20% of the mean size) in rev-vdW-DF2, 0.33 (37%) in r²SCAN+rVV10, 0.18 (21%) in optB88-vdW and 0.27 (30%) in RPBE. These are too few for a pass.", "A lower arrangement may exist. A fragment that is no step's reactant has seldom had such a start.", "Of 161 random states and tops on covered faces, a search twice as long from another seed found one lower by over 0.1 eV for 29 (18%), by 1.12 eV at most, and only a higher one for 25. It found one for 1 of the 2 that had none.", "In 14 random cases with no spin in the narrower cells, VASP's r²SCAN+rVV10 gave the saddles' heights over their two ends within 0.008 eV of this program's on average (1.0% of their mean size), and 0.04 eV at worst."], "search": "The learned potential PET-MAD relaxed 112 starts, and then 64 changes to the lowest. Another learned potential relaxed the lowest again, with more starts. DFT relaxed 4 of the proposed structures.", "reaction": "2 HCl(g) + SiH4(g) → SiHCl2* + 2.5 H2(g)", "its_energy_eV": {"covered": {"rev-vdW-DF2": -2.66, "r²SCAN+rVV10": -2.82, "optB88-vdW": -2.79, "RPBE": -1.84, "range": "0.98 eV, 39% of their mean size (0.16 eV without RPBE)", "signs": "agree"}, "clean": {"rev-vdW-DF2": -2.65, "r²SCAN+rVV10": -2.79, "optB88-vdW": -2.75, "RPBE": -1.94}}, "rise_from_the_clean_face_eV": {"rev-vdW-DF2": -0.02, "r²SCAN+rVV10": -0.03, "optB88-vdW": -0.03, "RPBE": 0.11, "range": "0.14 eV, of values near zero (0.01 eV without RPBE)", "signs": "too near zero to tell"}, "in_rev-vdW-DF2": {"bonded": "Si to 1 Si", "bonded_on_the_clean_face": "Si to 1 Si", "bonds_to_the_slab_Å": {"Si2–Si(l)": [2.35]}, "own_bonds_Å": {"Cl1–Si2": 2.08, "Si2–H3": 1.49, "Si2–Cl4": 2.08}, "bader_charge_e": -0.18, "bader_charges_e": {"Cl1": -0.74, "Si2": 1.93, "H3": -0.62, "Cl4": -0.75}, "work_function_eV": {"the_layer_alone": 4.77, "with_it": 4.96}, "wavenumbers_cm-1": "23 34 46 97 111 186 295 477 515 701 727 2151", "structure_Å": "Cl1 0.00 0.00 5.36; Si2 -0.80 1.36 4.00; H3 -2.27 1.37 4.24; Cl4 -0.07 3.25 4.50; Si(l) -0.06 0.58 1.92"}, "doubts": ["Some of these results are doubtful; see the notes after them."], "notes_on_the_results": {"doubts": ["In rev-vdW-DF2 2 of 4 starts of SiHCl2* didn't stay as they were. The lowest of those moved an atom of the surface by 1.8 Å, 0.28 eV above the given state.", "In rev-vdW-DF2 1 of 5 starts of SiHCl2* on the clean face didn't stay as they were. The lowest of those became SiCl2* + H*, 0.32 eV below the given state, which may be short-lived."]}, "run_times": ["a search for a fragment's layers with the learned potential PET-MAD (113 atoms): 3,032 s on 16 vCPUs (AMD EPYC).", "anneals by molecular dynamics, and relaxations with a learned potential, and not DFT (102 atoms): 103 s on one shared H100.", "relaxations with a learned potential, and not DFT, 2 runs (102 to 106 atoms): 2 to 14 s each on one shared H100.", "rev-vdW-DF2 relaxation of a slab in our DFT code, 9 runs (102 to 106 atoms): 54 to 190 s each on 16 vCPUs (AMD EPYC, Intel Xeon).", "rev-vdW-DF2 single point on a slab in our DFT code, with a search for lower electronic states, 4 runs (102 to 106 atoms): 28 to 339 s each on 16 vCPUs (AMD EPYC).", "a search for a fragment's poses with the learned potential PET-MAD (106 atoms): 740 s on 16 vCPUs (Intel Xeon).", "r²SCAN+rVV10 single point on a slab in our DFT code, with a search for lower electronic states, 2 runs (102 to 106 atoms): 154 to 158 s each on 16 vCPUs (AMD EPYC).", "optB88-vdW single point on a slab in our DFT code, with a search for lower electronic states, 2 runs (102 to 106 atoms): 45 to 61 s each on 16 vCPUs (AMD EPYC).", "RPBE single point on a slab in our DFT code, with a search for lower electronic states, 2 runs (102 to 106 atoms): 39 to 51 s each on 16 vCPUs (AMD EPYC).", "rev-vdW-DF2 force constants of an adsorbate by finite differences in our DFT code (106 atoms): 506 s on 16 vCPUs (Intel Xeon)."]}